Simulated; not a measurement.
{"material": "amorphous P₀.₇Ga₀.₃O₁.₈₉N₀.₂₁ on 4H-SiC", "family": "amorphous insulators on GaN and silicon carbide", "design": {"channel": "4H-SiC", "host": "P", "guest": "Ga", "share": 0.3, "nitrogen": 0.1}, "what": "one periodic stack of amorphous P₀.₇Ga₀.₃O₁.₈₉N₀.₂₁ and 4H-SiC(0001), with two interfaces", "formula": "Ga10C120H24N8O75P24Si120", "method": "Quenched from the melt with the learned potential PET-MAD, and partly relaxed in r²SCAN with the channel's inner planes held. The barriers use this stack's line-up, HSE06 edges for the channel, and dielectric-dependent PBE0 edges for the vibrating glass. The channel is two mirrored halves, whose backs are capped with hydrogen and face each other across a gap.", "check_against_measurements": {"summary": "Barriers for holes were compared with 18 photoemission values from three groups, mostly of simple oxides on GaN. A change of insulator within one group's values was 0.63 eV off, against 1.03 eV for predicting no change, but among the metal oxides alone it was hardly better than predicting no change. Barriers for electrons failed the same check (1.6 eV off, no better than no change), and oxynitrides, the interface's own dipole and the other properties are unchecked.", "properties": {"barrier for holes": {"bar": "missed, with an error in a change of 0.63 eV, where 0.5 was allowed and predicting no change gives 1.03", "least_change_taken_as_resolved": "0.65 eV"}}, "failed": {"barrier for electrons": "an error in a change of 1.63 eV, against a bar of 0.50 and 1.60 for predicting no change"}}, "known_limit": "Against 12 measured cases on GaN and SiC, ten of this method's conduction edges were within about 0.8 eV, as often high as low. MgO's was about 3 eV too low, and that of an oxide of Al and Ti 1.5 eV too high. So a change in the barrier for electrons between insulators was no better than predicting none.", "caveats": ["By our own rule, a cell is partly crystallised if its cations' strongest Bragg peak is over half a perfect crystal's. Glassy ones have 0.15 to 0.4 of it, and some lie between.", "The hybrid's gaps of these glasses can miss those of real films by about 2 eV either way. Silica's is 9.9 eV against a measured 8.9 (Afanas'ev and Stesmans, 2000), and MgO's barriers on GaN are 2.3 eV for holes and 0.1 for electrons, against a measured 1.2 and 2.8 (Supardan and colleagues, 2019)."], "quench_ps": 13.8, "partly_crystallised": false, "strongest_bragg_peak_of_the_cations": 0.251, "barriers_ev": {"electrons": 3.939, "holes": 0.874}, "r2scan_gap_at_one_k_point_ev": 0.291, "largest_force_left_ev_angstrom": 0.101, "structure_from_learned_potential": {"lattice_angstrom": [[9.228, 5.328, 0.0], [-9.228, 5.328, 0.0], [0.0, 0.0, 47.356]], "sites_fractional": [["Si", 0.9954, 0.4992, 0.5791], ["Si", 0.1653, 0.8406, 0.5779], ["Si", 0.0029, 0.0124, 0.5754], ["Si", 0.1708, 0.3394, 0.5773], ["Si", 0.336, 0.6693, 0.5813], ["Si", 0.3316, 0.1733, 0.5782], ["Si", 0.5002, 0.5108, 0.5822], ["Si", 0.668, 0.8458, 0.5787], ["Si", 0.4998, 0.0047, 0.5793], ["Si", 0.6638, 0.3378, 0.579], ["Si", 0.8382, 0.6721, 0.5782], ["Si", 0.8305, 0.1741, 0.5788], ["C", 0.1649, 0.6697, 0.5679], ["C", 0.3331, 0.0055, 0.5664], ["C", 0.1697, 0.1742, 0.5632], ["C", 0.3345, 0.5048, 0.5656], ["C", 0.4988, 0.8366, 0.5655], ["C", 0.4987, 0.3406, 0.567], ["C", 0.6706, 0.6755, 0.5677], ["C", 0.8341, 0.0089, 0.5652], ["C", 0.6655, 0.1718, 0.5647], ["C", 0.8334, 0.5042, 0.5651], ["C", 0.0, 0.8408, 0.5648], ["C", 0.0008, 0.3366, 0.5661], ["Si", 0.1664, 0.6668, 0.5264], ["Si", 0.3337, 0.0011, 0.5257], ["Si", 0.1678, 0.1684, 0.5243], ["Si", 0.334, 0.5009, 0.5259], ["Si", 0.4996, 0.8334, 0.5259], ["Si", 0.4995, 0.3348, 0.5263], ["Si", 0.6668, 0.668, 0.5264], ["Si", 0.8327, 0.0016, 0.5251], ["Si", 0.6664, 0.1672, 0.5255], ["Si", 0.8333, 0.5005, 0.5254], ["Si", 0.9997, 0.8342, 0.5249], ["Si", 0.9998, 0.3337, 0.5255], ["C", 0.1667, 0.5, 0.5123], ["C", 0.3333, 0.8333, 0.5123], ["C", 0.1667, 1.0, 0.5123], ["C", 0.3333, 0.3333, 0.5123], ["C", 0.5, 0.6667, 0.5123], ["C", 0.5, 0.1667, 0.5123], ["C", 0.6667, 0.5, 0.5123], ["C", 0.8333, 0.8333, 0.5123], ["C", 0.6667, 1.0, 0.5123], ["C", 0.8333, 0.3333, 0.5123], ["C", 0.0, 0.6667, 0.5123], ["C", 0.0, 0.1667, 0.5123], ["Si", 0.1667, 0.5, 0.4723], ["Si", 0.3333, 0.8333, 0.4723], ["Si", 0.1667, 1.0, 0.4723], ["Si", 0.3333, 0.3333, 0.4723], ["Si", 0.5, 0.6667, 0.4723], ["Si", 0.5, 0.1667, 0.4723], ["Si", 0.6667, 0.5, 0.4723], ["Si", 0.8333, 0.8333, 0.4723], ["Si", 0.6667, 1.0, 0.4723], ["Si", 0.8333, 0.3333, 0.4723], ["Si", 0.0, 0.6667, 0.4723], ["Si", 0.0, 0.1667, 0.4723], ["C", 0.1667, 0.6667, 0.459], ["C", 0.3333, 0.0, 0.459], ["C", 0.1667, 0.1667, 0.459], ["C", 0.3333, 0.5, 0.459], ["C", 0.5, 0.8333, 0.459], ["C", 0.5, 0.3333, 0.459], ["C", 0.6667, 0.6667, 0.459], ["C", 0.8333, 0.0, 0.459], ["C", 0.6667, 0.1667, 0.459], ["C", 0.8333, 0.5, 0.459], ["C", 0.0, 0.8333, 0.459], ["C", 0.0, 0.3333, 0.459], ["Si", 0.1667, 0.6667, 0.4192], ["Si", 0.3333, 0.0, 0.4192], ["Si", 0.1667, 0.1667, 0.4192], ["Si", 0.3333, 0.5, 0.4192], ["Si", 0.5, 0.8333, 0.4192], ["Si", 0.5, 0.3333, 0.4192], ["Si", 0.6667, 0.6667, 0.4192], ["Si", 0.8333, 0.0, 0.4192], ["Si", 0.6667, 0.1667, 0.4192], ["Si", 0.8333, 0.5, 0.4192], ["Si", 0.0, 0.8333, 0.4192], ["Si", 0.0, 0.3333, 0.4192], ["C", 1.0, 0.5, 0.406], ["C", 0.1667, 0.8333, 0.406], ["C", 0.0, 0.0, 0.406], ["C", 0.1667, 0.3333, 0.406], ["C", 0.3333, 0.6667, 0.406], ["C", 0.3333, 0.1667, 0.406], ["C", 0.5, 0.5, 0.406], ["C", 0.6667, 0.8333, 0.406], ["C", 0.5, 1.0, 0.406], ["C", 0.6667, 0.3333, 0.406], ["C", 0.8333, 0.6667, 0.406], ["C", 0.8333, 0.1667, 0.406], ["Si", 1.0, 0.5, 0.366], ["Si", 0.1667, 0.8333, 0.366], ["Si", 0.0, 0.0, 0.366], ["Si", 0.1667, 0.3333, 0.366], ["Si", 0.3333, 0.6667, 0.366], ["Si", 0.3333, 0.1667, 0.366], ["Si", 0.5, 0.5, 0.366], ["Si", 0.6667, 0.8333, 0.366], ["Si", 0.5, 1.0, 0.366], ["Si", 0.6667, 0.3333, 0.366], ["Si", 0.8333, 0.6667, 0.366], ["Si", 0.8333, 0.1667, 0.366], ["C", 0.1667, 0.6667, 0.3527], ["C", 0.3333, 0.0, 0.3527], ["C", 0.1667, 0.1667, 0.3527], ["C", 0.3333, 0.5, 0.3527], ["C", 0.5, 0.8333, 0.3527], ["C", 0.5, 0.3333, 0.3527], ["C", 0.6667, 0.6667, 0.3527], ["C", 0.8333, 0.0, 0.3527], ["C", 0.6667, 0.1667, 0.3527], ["C", 0.8333, 0.5, 0.3527], ["C", 0.0, 0.8333, 0.3527], ["C", 0.0, 0.3333, 0.3527], ["H", 0.1667, 0.6667, 0.3301], ["H", 0.3333, 0.0, 0.3301], ["H", 0.1667, 0.1667, 0.3301], ["H", 0.3333, 0.5, 0.3301], ["H", 0.5, 0.8333, 0.3301], ["H", 0.5, 0.3333, 0.3301], ["H", 0.6667, 0.6667, 0.3301], ["H", 0.8333, 0.0, 0.3301], ["H", 0.6667, 0.1667, 0.3301], ["H", 0.8333, 0.5, 0.3301], ["H", 0.0, 0.8333, 0.3301], ["H", 0.0, 0.3333, 0.3301], ["Si", 0.9979, 0.5031, 0.0], ["Si", 0.1603, 0.8292, 0.0001], ["Si", 0.9975, 0.0001, 0.0012], ["Si", 0.1815, 0.3465, 0.9969], ["Si", 0.3313, 0.6656, 0.0015], ["Si", 0.3395, 0.1712, 0.0001], ["Si", 0.5056, 0.4969, 0.0027], ["Si", 0.6684, 0.8346, 0.0033], ["Si", 0.4939, 0.993, 0.9982], ["Si", 0.6644, 0.3306, 0.0011], ["Si", 0.8342, 0.6665, 0.002], ["Si", 0.834, 0.1582, 0.9981], ["C", 0.1647, 0.6665, 0.0139], ["C", 0.3296, 0.998, 0.0117], ["C", 0.1695, 0.1715, 0.0105], ["C", 0.3394, 0.5032, 0.0138], ["C", 0.4984, 0.832, 0.0134], ["C", 0.5012, 0.3303, 0.0158], ["C", 0.6687, 0.6666, 0.014], ["C", 0.8351, 0.0012, 0.0155], ["C", 0.6667, 0.1621, 0.0109], ["C", 0.8315, 0.4977, 0.0139], ["C", 0.9998, 0.8346, 0.014], ["C", 0.0034, 0.3344, 0.009], ["Si", 0.1661, 0.6669, 0.0536], ["Si", 0.3326, 0.9997, 0.0527], ["Si", 0.1674, 0.1684, 0.0525], ["Si", 0.3339, 0.5001, 0.0536], ["Si", 0.4994, 0.8334, 0.0535], ["Si", 0.5001, 0.3324, 0.0545], ["Si", 0.6672, 0.6666, 0.054], ["Si", 0.8338, 0.0008, 0.0543], ["Si", 0.6667, 0.1653, 0.0524], ["Si", 0.8329, 0.4994, 0.0537], ["Si", 0.0002, 0.8337, 0.0538], ["Si", 0.0008, 0.3333, 0.052], ["C", 0.1667, 0.5, 0.0663], ["C", 0.3333, 0.8333, 0.0663], ["C", 0.1667, 1.0, 0.0663], ["C", 0.3333, 0.3333, 0.0663], ["C", 0.5, 0.6667, 0.0663], ["C", 0.5, 0.1667, 0.0663], ["C", 0.6667, 0.5, 0.0663], ["C", 0.8333, 0.8333, 0.0663], ["C", 0.6667, 1.0, 0.0663], ["C", 0.8333, 0.3333, 0.0663], ["C", 0.0, 0.6667, 0.0663], ["C", 0.0, 0.1667, 0.0663], ["Si", 0.1667, 0.5, 0.1063], ["Si", 0.3333, 0.8333, 0.1063], ["Si", 0.1667, 1.0, 0.1063], ["Si", 0.3333, 0.3333, 0.1063], ["Si", 0.5, 0.6667, 0.1063], ["Si", 0.5, 0.1667, 0.1063], ["Si", 0.6667, 0.5, 0.1063], ["Si", 0.8333, 0.8333, 0.1063], ["Si", 0.6667, 1.0, 0.1063], ["Si", 0.8333, 0.3333, 0.1063], ["Si", 0.0, 0.6667, 0.1063], ["Si", 0.0, 0.1667, 0.1063], ["C", 0.1667, 0.6667, 0.1197], ["C", 0.3333, 0.0, 0.1197], ["C", 0.1667, 0.1667, 0.1197], ["C", 0.3333, 0.5, 0.1197], ["C", 0.5, 0.8333, 0.1197], ["C", 0.5, 0.3333, 0.1197], ["C", 0.6667, 0.6667, 0.1197], ["C", 0.8333, 0.0, 0.1197], ["C", 0.6667, 0.1667, 0.1197], ["C", 0.8333, 0.5, 0.1197], ["C", 0.0, 0.8333, 0.1197], ["C", 0.0, 0.3333, 0.1197], ["Si", 0.1667, 0.6667, 0.1595], ["Si", 0.3333, 0.0, 0.1595], ["Si", 0.1667, 0.1667, 0.1595], ["Si", 0.3333, 0.5, 0.1595], ["Si", 0.5, 0.8333, 0.1595], ["Si", 0.5, 0.3333, 0.1595], ["Si", 0.6667, 0.6667, 0.1595], ["Si", 0.8333, 0.0, 0.1595], ["Si", 0.6667, 0.1667, 0.1595], ["Si", 0.8333, 0.5, 0.1595], ["Si", 0.0, 0.8333, 0.1595], ["Si", 0.0, 0.3333, 0.1595], ["C", 1.0, 0.5, 0.1727], ["C", 0.1667, 0.8333, 0.1727], ["C", 0.0, 0.0, 0.1727], ["C", 0.1667, 0.3333, 0.1727], ["C", 0.3333, 0.6667, 0.1727], ["C", 0.3333, 0.1667, 0.1727], ["C", 0.5, 0.5, 0.1727], ["C", 0.6667, 0.8333, 0.1727], ["C", 0.5, 1.0, 0.1727], ["C", 0.6667, 0.3333, 0.1727], ["C", 0.8333, 0.6667, 0.1727], ["C", 0.8333, 0.1667, 0.1727], ["Si", 1.0, 0.5, 0.2127], ["Si", 0.1667, 0.8333, 0.2127], ["Si", 0.0, 0.0, 0.2127], ["Si", 0.1667, 0.3333, 0.2127], ["Si", 0.3333, 0.6667, 0.2127], ["Si", 0.3333, 0.1667, 0.2127], ["Si", 0.5, 0.5, 0.2127], ["Si", 0.6667, 0.8333, 0.2127], ["Si", 0.5, 1.0, 0.2127], ["Si", 0.6667, 0.3333, 0.2127], ["Si", 0.8333, 0.6667, 0.2127], ["Si", 0.8333, 0.1667, 0.2127], ["C", 0.1667, 0.6667, 0.226], ["C", 0.3333, 0.0, 0.226], ["C", 0.1667, 0.1667, 0.226], ["C", 0.3333, 0.5, 0.226], ["C", 0.5, 0.8333, 0.226], ["C", 0.5, 0.3333, 0.226], ["C", 0.6667, 0.6667, 0.226], ["C", 0.8333, 0.0, 0.226], ["C", 0.6667, 0.1667, 0.226], ["C", 0.8333, 0.5, 0.226], ["C", 0.0, 0.8333, 0.226], ["C", 0.0, 0.3333, 0.226], ["H", 0.1667, 0.6667, 0.2486], ["H", 0.3333, 0.0, 0.2486], ["H", 0.1667, 0.1667, 0.2486], ["H", 0.3333, 0.5, 0.2486], ["H", 0.5, 0.8333, 0.2486], ["H", 0.5, 0.3333, 0.2486], ["H", 0.6667, 0.6667, 0.2486], ["H", 0.8333, 0.0, 0.2486], ["H", 0.6667, 0.1667, 0.2486], ["H", 0.8333, 0.5, 0.2486], ["H", 0.0, 0.8333, 0.2486], ["H", 0.0, 0.3333, 0.2486], ["Ga", 0.0242, 0.0114, 0.6823], ["O", 0.9155, 0.6363, 0.8031], ["O", 0.463, 0.6264, 0.935], ["O", 0.825, 0.3706, 0.6595], ["Ga", 0.4013, 0.9151, 0.9297], ["O", 0.1419, 0.1575, 0.656], ["O", 0.8413, 0.5994, 0.6838], ["P", 0.1718, 0.1879, 0.773], ["P", 0.4631, 0.3967, 0.6894], ["O", 0.3032, 0.8688, 0.7759], ["O", 0.1238, 0.7995, 0.9648], ["O", 0.3773, 0.9786, 0.7261], ["O", 0.0229, 0.0486, 0.6099], ["O", 0.3717, 0.2354, 0.6996], ["O", 0.5154, 0.3591, 0.922], ["O", 0.9885, 0.5302, 0.9653], ["P", 0.16, 0.1738, 0.6247], ["O", 0.2561, 0.7641, 0.9119], ["O", 0.5471, 0.3391, 0.8068], ["O", 0.4703, 0.9685, 0.9648], ["O", 0.3976, 0.4709, 0.8492], ["O", 0.6857, 0.8975, 0.6132], ["O", 0.2959, 0.1696, 0.6136], ["O", 0.053, 0.7043, 0.6537], ["O", 0.2096, 0.3168, 0.7511], ["O", 0.3737, 0.2035, 0.9657], ["P", 0.8045, 0.264, 0.8774], ["O", 0.8522, 0.6662, 0.967], ["P", 0.4637, 0.6236, 0.8607], ["O", 0.3516, 0.6562, 0.8757], ["N", 0.6518, 0.1284, 0.8647], ["O", 0.5371, 0.9103, 0.7541], ["O", 0.2355, 0.3942, 0.9628], ["P", 0.651, 0.0161, 0.6255], ["P", 0.6127, 0.3506, 0.7777], ["O", 0.0479, 0.8528, 0.6974], ["P", 0.3667, 0.8652, 0.7488], ["O", 0.2551, 0.2643, 0.7996], ["P", 0.3037, 0.5414, 0.9437], ["O", 0.7427, 0.1964, 0.9116], ["O", 0.3095, 0.7171, 0.7346], ["Ga", 0.9288, 0.5936, 0.8772], ["N", 0.8076, 0.1791, 0.6179], ["Ga", 0.3664, 0.1408, 0.7328], ["O", 0.9871, 0.3124, 0.7387], ["O", 0.5212, 0.7396, 0.8366], ["O", 0.2158, 0.0891, 0.7581], ["Ga", 0.6252, 0.7838, 0.9117], ["O", 0.0777, 0.6286, 0.7014], ["O", 0.6446, 0.3325, 0.9663], ["Ga", 0.425, 0.4142, 0.8128], ["Ga", 0.4238, 0.6001, 0.6444], ["Ga", 0.8287, 0.3304, 0.7433], ["N", 0.9351, 0.7347, 0.8566], ["P", 0.5998, 0.0806, 0.8957], ["O", 0.7154, 0.1308, 0.7283], ["P", 0.5134, 0.3421, 0.9521], ["O", 0.9695, 0.9867, 0.9667], ["O", 0.9637, 0.4578, 0.6142], ["N", 0.1935, 0.5024, 0.9192], ["O", 0.5006, 0.2874, 0.7546], ["O", 0.3448, 0.6745, 0.669], ["Ga", 0.871, 0.9116, 0.778], ["N", 0.6784, 0.3468, 0.6144], ["P", 0.608, 0.7115, 0.8104], ["P", 0.0074, 0.785, 0.6316], ["O", 0.5347, 0.5062, 0.7115], ["O", 0.5215, 0.4759, 0.9689], ["P", 0.9819, 0.6626, 0.9517], ["O", 0.9333, 0.542, 0.7548], ["O", 0.3389, 0.6588, 0.6145], ["O", 0.6859, 0.8527, 0.7946], ["O", 0.5032, 0.5319, 0.6154], ["O", 0.9635, 0.656, 0.921], ["P", 0.7512, 0.427, 0.6821], ["O", 0.9435, 0.8826, 0.8128], ["N", 0.8113, 0.9182, 0.9214], ["O", 0.7928, 0.404, 0.8783], ["O", 0.0664, 0.1524, 0.7115], ["O", 0.785, 0.9448, 0.7442], ["N", 0.7002, 0.6516, 0.8244], ["O", 0.6005, 0.8822, 0.7053], ["O", 0.6016, 0.3857, 0.6716], ["O", 0.6898, 0.8491, 0.9693], ["O", 0.9451, 0.2791, 0.8709], ["P", 0.875, 0.7332, 0.8269], ["O", 0.8971, 0.7648, 0.7595], ["P", 0.8089, 0.3388, 0.6257], ["O", 0.6516, 0.9975, 0.6584], ["O", 0.9682, 0.8774, 0.6483], ["P", 0.0137, 0.7051, 0.6864], ["O", 0.145, 0.8542, 0.6129], ["O", 0.5549, 0.9175, 0.9071], ["O", 0.39, 0.4242, 0.6649], ["O", 0.7173, 0.2922, 0.7763], ["O", 0.6186, 0.7421, 0.6623], ["Ga", 0.258, 0.6217, 0.7013], ["P", 0.8734, 0.6218, 0.7712], ["O", 0.7002, 0.5188, 0.7702], ["P", 0.2183, 0.6211, 0.8964], ["O", 0.0963, 0.5833, 0.8766], ["P", 0.1071, 0.2985, 0.7247], ["O", 0.5833, 0.6602, 0.8822], ["O", 0.1949, 0.4257, 0.7056], ["O", 0.4629, 0.0778, 0.9079], ["O", 0.1702, 0.316, 0.6132], ["O", 0.8336, 0.1168, 0.9638], ["O", 0.8357, 0.9642, 0.6833], ["N", 0.5106, 0.0074, 0.6148], ["O", 0.3011, 0.6501, 0.9672], ["P", 0.6704, 0.9759, 0.7342], ["O", 0.4798, 0.5868, 0.7944], ["P", 0.6766, 0.8837, 0.6768], ["P", 0.8269, 0.9698, 0.9516], ["O", 0.0109, 0.108, 0.7787], ["O", 0.8755, 0.6789, 0.6134], ["O", 0.7573, 0.3706, 0.7103]]}, "structure_after_r2scan": {"lattice_angstrom": [[9.228, 5.328, 0.0], [-9.228, 5.328, 0.0], [0.0, 0.0, 47.356]], "sites_fractional": [["Si", 0.9949, 0.4955, 0.5791], ["Si", 0.1649, 0.8362, 0.5781], ["Si", 0.0019, 0.0086, 0.5755], ["Si", 0.1698, 0.3356, 0.5776], ["Si", 0.337, 0.6661, 0.5813], ["Si", 0.33, 0.1693, 0.5784], ["Si", 0.4988, 0.5053, 0.582], ["Si", 0.6665, 0.8416, 0.5784], ["Si", 0.4996, 0.0014, 0.5791], ["Si", 0.6639, 0.3346, 0.5791], ["Si", 0.8377, 0.6689, 0.5783], ["Si", 0.8292, 0.1695, 0.5785], ["C", 0.1648, 0.6664, 0.568], ["C", 0.332, 0.0022, 0.5665], ["C", 0.1686, 0.1709, 0.5632], ["C", 0.3334, 0.501, 0.5655], ["C", 0.4982, 0.8338, 0.5651], ["C", 0.4979, 0.3364, 0.567], ["C", 0.6696, 0.6719, 0.5678], ["C", 0.8333, 0.0049, 0.5649], ["C", 0.665, 0.1689, 0.5644], ["C", 0.8331, 0.502, 0.5651], ["C", 0.9999, 0.8379, 0.5649], ["C", 0.0003, 0.3332, 0.566], ["Si", 0.1664, 0.6661, 0.5265], ["Si", 0.3336, 0.0005, 0.5259], ["Si", 0.1678, 0.168, 0.5245], ["Si", 0.3337, 0.5001, 0.526], ["Si", 0.4995, 0.8329, 0.5259], ["Si", 0.4993, 0.3338, 0.5264], ["Si", 0.6667, 0.6673, 0.5265], ["Si", 0.8327, 0.0011, 0.5251], ["Si", 0.6663, 0.1668, 0.5255], ["Si", 0.8333, 0.5002, 0.5256], ["Si", 0.9997, 0.8338, 0.5251], ["Si", 0.9998, 0.333, 0.5256], ["C", 0.1667, 0.5, 0.5123], ["C", 0.3333, 0.8333, 0.5123], ["C", 0.1667, 1.0, 0.5123], ["C", 0.3333, 0.3333, 0.5123], ["C", 0.5, 0.6667, 0.5123], ["C", 0.5, 0.1667, 0.5123], ["C", 0.6667, 0.5, 0.5123], ["C", 0.8333, 0.8333, 0.5123], ["C", 0.6667, 1.0, 0.5123], ["C", 0.8333, 0.3333, 0.5123], ["C", 0.0, 0.6667, 0.5123], ["C", 0.0, 0.1667, 0.5123], ["Si", 0.1667, 0.5, 0.4723], ["Si", 0.3333, 0.8333, 0.4723], ["Si", 0.1667, 1.0, 0.4723], ["Si", 0.3333, 0.3333, 0.4723], ["Si", 0.5, 0.6667, 0.4723], ["Si", 0.5, 0.1667, 0.4723], ["Si", 0.6667, 0.5, 0.4723], ["Si", 0.8333, 0.8333, 0.4723], ["Si", 0.6667, 1.0, 0.4723], ["Si", 0.8333, 0.3333, 0.4723], ["Si", 0.0, 0.6667, 0.4723], ["Si", 0.0, 0.1667, 0.4723], ["C", 0.1667, 0.6667, 0.459], ["C", 0.3333, 0.0, 0.459], ["C", 0.1667, 0.1667, 0.459], ["C", 0.3333, 0.5, 0.459], ["C", 0.5, 0.8333, 0.459], ["C", 0.5, 0.3333, 0.459], ["C", 0.6667, 0.6667, 0.459], ["C", 0.8333, 0.0, 0.459], ["C", 0.6667, 0.1667, 0.459], ["C", 0.8333, 0.5, 0.459], ["C", 0.0, 0.8333, 0.459], ["C", 0.0, 0.3333, 0.459], ["Si", 0.1667, 0.6667, 0.4192], ["Si", 0.3333, 0.0, 0.4192], ["Si", 0.1667, 0.1667, 0.4192], ["Si", 0.3333, 0.5, 0.4192], ["Si", 0.5, 0.8333, 0.4192], ["Si", 0.5, 0.3333, 0.4192], ["Si", 0.6667, 0.6667, 0.4192], ["Si", 0.8333, 0.0, 0.4192], ["Si", 0.6667, 0.1667, 0.4192], ["Si", 0.8333, 0.5, 0.4192], ["Si", 0.0, 0.8333, 0.4192], ["Si", 0.0, 0.3333, 0.4192], ["C", 1.0, 0.5, 0.406], ["C", 0.1667, 0.8333, 0.406], ["C", 0.0, 0.0, 0.406], ["C", 0.1667, 0.3333, 0.406], ["C", 0.3333, 0.6667, 0.406], ["C", 0.3333, 0.1667, 0.406], ["C", 0.5, 0.5, 0.406], ["C", 0.6667, 0.8333, 0.406], ["C", 0.5, 1.0, 0.406], ["C", 0.6667, 0.3333, 0.406], ["C", 0.8333, 0.6667, 0.406], ["C", 0.8333, 0.1667, 0.406], ["Si", 1.0, 0.5, 0.366], ["Si", 0.1667, 0.8333, 0.366], ["Si", 0.0, 0.0, 0.366], ["Si", 0.1667, 0.3333, 0.366], ["Si", 0.3333, 0.6667, 0.366], ["Si", 0.3333, 0.1667, 0.366], ["Si", 0.5, 0.5, 0.366], ["Si", 0.6667, 0.8333, 0.366], ["Si", 0.5, 1.0, 0.366], ["Si", 0.6667, 0.3333, 0.366], ["Si", 0.8333, 0.6667, 0.366], ["Si", 0.8333, 0.1667, 0.366], ["C", 0.1667, 0.6667, 0.3527], ["C", 0.3333, 0.0, 0.3527], ["C", 0.1667, 0.1667, 0.3527], ["C", 0.3333, 0.5, 0.3527], ["C", 0.5, 0.8333, 0.3527], ["C", 0.5, 0.3333, 0.3527], ["C", 0.6667, 0.6667, 0.3527], ["C", 0.8333, 0.0, 0.3527], ["C", 0.6667, 0.1667, 0.3527], ["C", 0.8333, 0.5, 0.3527], ["C", 0.0, 0.8333, 0.3527], ["C", 0.0, 0.3333, 0.3527], ["H", 0.1667, 0.6667, 0.3301], ["H", 0.3333, 0.0, 0.3301], ["H", 0.1667, 0.1667, 0.3301], ["H", 0.3333, 0.5, 0.3301], ["H", 0.5, 0.8333, 0.3301], ["H", 0.5, 0.3333, 0.3301], ["H", 0.6667, 0.6667, 0.3301], ["H", 0.8333, 0.0, 0.3301], ["H", 0.6667, 0.1667, 0.3301], ["H", 0.8333, 0.5, 0.3301], ["H", 0.0, 0.8333, 0.3301], ["H", 0.0, 0.3333, 0.3301], ["Si", 0.9974, 0.5005, 0.9998], ["Si", 0.1604, 0.8272, 0.9996], ["Si", 0.9964, 0.9974, 0.0007], ["Si", 0.1798, 0.3429, 0.9968], ["Si", 0.3301, 0.6627, 0.0009], ["Si", 0.3386, 0.1688, 0.9997], ["Si", 0.5045, 0.4946, 0.0021], ["Si", 0.6674, 0.8319, 0.0028], ["Si", 0.4926, 0.9897, 0.9973], ["Si", 0.6639, 0.3285, 0.0006], ["Si", 0.8338, 0.6644, 0.0013], ["Si", 0.8328, 0.1556, 0.9977], ["C", 0.1645, 0.6647, 0.0137], ["C", 0.3294, 0.9963, 0.0115], ["C", 0.1684, 0.1686, 0.0105], ["C", 0.3384, 0.5007, 0.0137], ["C", 0.4976, 0.8295, 0.0132], ["C", 0.5005, 0.3285, 0.0156], ["C", 0.668, 0.6644, 0.0138], ["C", 0.8341, 0.9988, 0.0153], ["C", 0.6658, 0.16, 0.0106], ["C", 0.8308, 0.4957, 0.0138], ["C", 0.9995, 0.8327, 0.0137], ["C", 0.0021, 0.3318, 0.0091], ["Si", 0.1661, 0.6666, 0.0533], ["Si", 0.3324, 0.9992, 0.0524], ["Si", 0.1672, 0.1677, 0.0522], ["Si", 0.334, 0.4999, 0.0533], ["Si", 0.4992, 0.8328, 0.0531], ["Si", 0.5, 0.3321, 0.0541], ["Si", 0.667, 0.6661, 0.0536], ["Si", 0.8335, 0.0003, 0.0539], ["Si", 0.6664, 0.1648, 0.0521], ["Si", 0.8326, 0.4989, 0.0534], ["Si", 0.0001, 0.8334, 0.0534], ["Si", 0.0005, 0.3328, 0.0518], ["C", 0.1667, 0.5, 0.0663], ["C", 0.3333, 0.8333, 0.0663], ["C", 0.1667, 1.0, 0.0663], ["C", 0.3333, 0.3333, 0.0663], ["C", 0.5, 0.6667, 0.0663], ["C", 0.5, 0.1667, 0.0663], ["C", 0.6667, 0.5, 0.0663], ["C", 0.8333, 0.8333, 0.0663], ["C", 0.6667, 1.0, 0.0663], ["C", 0.8333, 0.3333, 0.0663], ["C", 0.0, 0.6667, 0.0663], ["C", 0.0, 0.1667, 0.0663], ["Si", 0.1667, 0.5, 0.1063], ["Si", 0.3333, 0.8333, 0.1063], ["Si", 0.1667, 1.0, 0.1063], ["Si", 0.3333, 0.3333, 0.1063], ["Si", 0.5, 0.6667, 0.1063], ["Si", 0.5, 0.1667, 0.1063], ["Si", 0.6667, 0.5, 0.1063], ["Si", 0.8333, 0.8333, 0.1063], ["Si", 0.6667, 1.0, 0.1063], ["Si", 0.8333, 0.3333, 0.1063], ["Si", 0.0, 0.6667, 0.1063], ["Si", 0.0, 0.1667, 0.1063], ["C", 0.1667, 0.6667, 0.1197], ["C", 0.3333, 0.0, 0.1197], ["C", 0.1667, 0.1667, 0.1197], ["C", 0.3333, 0.5, 0.1197], ["C", 0.5, 0.8333, 0.1197], ["C", 0.5, 0.3333, 0.1197], ["C", 0.6667, 0.6667, 0.1197], ["C", 0.8333, 0.0, 0.1197], ["C", 0.6667, 0.1667, 0.1197], ["C", 0.8333, 0.5, 0.1197], ["C", 0.0, 0.8333, 0.1197], ["C", 0.0, 0.3333, 0.1197], ["Si", 0.1667, 0.6667, 0.1595], ["Si", 0.3333, 0.0, 0.1595], ["Si", 0.1667, 0.1667, 0.1595], ["Si", 0.3333, 0.5, 0.1595], ["Si", 0.5, 0.8333, 0.1595], ["Si", 0.5, 0.3333, 0.1595], ["Si", 0.6667, 0.6667, 0.1595], ["Si", 0.8333, 0.0, 0.1595], ["Si", 0.6667, 0.1667, 0.1595], ["Si", 0.8333, 0.5, 0.1595], ["Si", 0.0, 0.8333, 0.1595], ["Si", 0.0, 0.3333, 0.1595], ["C", 1.0, 0.5, 0.1727], ["C", 0.1667, 0.8333, 0.1727], ["C", 0.0, 0.0, 0.1727], ["C", 0.1667, 0.3333, 0.1727], ["C", 0.3333, 0.6667, 0.1727], ["C", 0.3333, 0.1667, 0.1727], ["C", 0.5, 0.5, 0.1727], ["C", 0.6667, 0.8333, 0.1727], ["C", 0.5, 1.0, 0.1727], ["C", 0.6667, 0.3333, 0.1727], ["C", 0.8333, 0.6667, 0.1727], ["C", 0.8333, 0.1667, 0.1727], ["Si", 1.0, 0.5, 0.2127], ["Si", 0.1667, 0.8333, 0.2127], ["Si", 0.0, 0.0, 0.2127], ["Si", 0.1667, 0.3333, 0.2127], ["Si", 0.3333, 0.6667, 0.2127], ["Si", 0.3333, 0.1667, 0.2127], ["Si", 0.5, 0.5, 0.2127], ["Si", 0.6667, 0.8333, 0.2127], ["Si", 0.5, 1.0, 0.2127], ["Si", 0.6667, 0.3333, 0.2127], ["Si", 0.8333, 0.6667, 0.2127], ["Si", 0.8333, 0.1667, 0.2127], ["C", 0.1667, 0.6667, 0.226], ["C", 0.3333, 0.0, 0.226], ["C", 0.1667, 0.1667, 0.226], ["C", 0.3333, 0.5, 0.226], ["C", 0.5, 0.8333, 0.226], ["C", 0.5, 0.3333, 0.226], ["C", 0.6667, 0.6667, 0.226], ["C", 0.8333, 0.0, 0.226], ["C", 0.6667, 0.1667, 0.226], ["C", 0.8333, 0.5, 0.226], ["C", 0.0, 0.8333, 0.226], ["C", 0.0, 0.3333, 0.226], ["H", 0.1667, 0.6667, 0.2486], ["H", 0.3333, 0.0, 0.2486], ["H", 0.1667, 0.1667, 0.2486], ["H", 0.3333, 0.5, 0.2486], ["H", 0.5, 0.8333, 0.2486], ["H", 0.5, 0.3333, 0.2486], ["H", 0.6667, 0.6667, 0.2486], ["H", 0.8333, 0.0, 0.2486], ["H", 0.6667, 0.1667, 0.2486], ["H", 0.8333, 0.5, 0.2486], ["H", 0.0, 0.8333, 0.2486], ["H", 0.0, 0.3333, 0.2486], ["Ga", 0.0215, 0.9955, 0.6827], ["O", 0.9144, 0.6135, 0.8037], ["O", 0.4573, 0.6162, 0.9343], ["O", 0.8267, 0.3556, 0.6593], ["Ga", 0.3974, 0.9013, 0.9288], ["O", 0.1373, 0.1497, 0.6562], ["O", 0.835, 0.5766, 0.6842], ["P", 0.1645, 0.1547, 0.7737], ["P", 0.4609, 0.3703, 0.6904], ["O", 0.2939, 0.8378, 0.7753], ["O", 0.1243, 0.7963, 0.9644], ["O", 0.3686, 0.9464, 0.7255], ["O", 0.0201, 0.0435, 0.6099], ["O", 0.3653, 0.2091, 0.7003], ["O", 0.5131, 0.3523, 0.9216], ["O", 0.9876, 0.5263, 0.9653], ["P", 0.1572, 0.1674, 0.6252], ["O", 0.2567, 0.7518, 0.9099], ["O", 0.532, 0.2957, 0.8069], ["O", 0.4643, 0.9593, 0.9642], ["O", 0.3962, 0.4409, 0.8512], ["O", 0.685, 0.8916, 0.6127], ["O", 0.2919, 0.1619, 0.6135], ["O", 0.0453, 0.688, 0.6537], ["O", 0.2073, 0.287, 0.7521], ["O", 0.3724, 0.2002, 0.9654], ["P", 0.803, 0.2484, 0.8768], ["O", 0.8527, 0.6634, 0.9664], ["P", 0.4603, 0.5966, 0.861], ["O", 0.347, 0.629, 0.8756], ["N", 0.6496, 0.1134, 0.8641], ["O", 0.5285, 0.8795, 0.7538], ["O", 0.2327, 0.3862, 0.9629], ["P", 0.6496, 0.0085, 0.6254], ["P", 0.6081, 0.3151, 0.7787], ["O", 0.0383, 0.8307, 0.6974], ["P", 0.3584, 0.8344, 0.7485], ["O", 0.2416, 0.2276, 0.801], ["P", 0.2994, 0.5326, 0.9434], ["O", 0.7414, 0.181, 0.911], ["O", 0.3037, 0.6865, 0.7343], ["Ga", 0.9271, 0.5766, 0.8751], ["N", 0.8056, 0.1714, 0.6174], ["Ga", 0.3617, 0.1106, 0.7332], ["O", 0.9841, 0.2839, 0.7397], ["O", 0.5113, 0.7037, 0.8355], ["O", 0.2141, 0.06, 0.7589], ["Ga", 0.6265, 0.7759, 0.9104], ["O", 0.0728, 0.6071, 0.7007], ["O", 0.6434, 0.3284, 0.9659], ["Ga", 0.4138, 0.3736, 0.8147], ["Ga", 0.4214, 0.5799, 0.6449], ["Ga", 0.8267, 0.3029, 0.7453], ["N", 0.9402, 0.7234, 0.8561], ["P", 0.5975, 0.0677, 0.8952], ["O", 0.7099, 0.1057, 0.73], ["P", 0.512, 0.3378, 0.9517], ["O", 0.9675, 0.9836, 0.9663], ["O", 0.9634, 0.4514, 0.614], ["N", 0.1856, 0.4894, 0.9195], ["O", 0.5069, 0.2536, 0.7538], ["O", 0.3235, 0.6358, 0.668], ["Ga", 0.8589, 0.8772, 0.777], ["N", 0.681, 0.342, 0.6143], ["P", 0.5978, 0.6709, 0.8098], ["P", 0.0084, 0.7759, 0.632], ["O", 0.5348, 0.4799, 0.7123], ["O", 0.5218, 0.4731, 0.9684], ["P", 0.9826, 0.6587, 0.9513], ["O", 0.9286, 0.5116, 0.756], ["O", 0.3484, 0.6555, 0.6142], ["O", 0.669, 0.8071, 0.7924], ["O", 0.4994, 0.5172, 0.6153], ["O", 0.9662, 0.6498, 0.9208], ["P", 0.7508, 0.4037, 0.6833], ["O", 0.9332, 0.8565, 0.8117], ["N", 0.8098, 0.9141, 0.9209], ["O", 0.791, 0.388, 0.8777], ["O", 0.0623, 0.1247, 0.7126], ["O", 0.776, 0.9126, 0.7432], ["N", 0.6958, 0.6205, 0.8246], ["O", 0.5958, 0.8656, 0.7046], ["O", 0.5988, 0.3532, 0.6732], ["O", 0.6881, 0.8445, 0.9687], ["O", 0.9426, 0.2625, 0.87], ["P", 0.8709, 0.7105, 0.8269], ["O", 0.8864, 0.7295, 0.759], ["P", 0.8098, 0.3312, 0.6258], ["O", 0.6471, 0.9863, 0.6581], ["O", 0.9757, 0.8741, 0.6482], ["P", 0.0069, 0.6842, 0.6869], ["O", 0.1453, 0.8441, 0.6132], ["O", 0.5507, 0.9033, 0.9062], ["O", 0.3954, 0.403, 0.6651], ["O", 0.7165, 0.2611, 0.7786], ["O", 0.6122, 0.7307, 0.6612], ["Ga", 0.248, 0.5895, 0.7015], ["P", 0.8669, 0.591, 0.7721], ["O", 0.6945, 0.484, 0.7721], ["P", 0.2154, 0.6054, 0.8956], ["O", 0.0955, 0.5671, 0.8753], ["P", 0.1046, 0.2708, 0.7262], ["O", 0.5833, 0.6449, 0.8824], ["O", 0.1909, 0.3956, 0.7064], ["O", 0.4618, 0.0661, 0.9076], ["O", 0.1687, 0.3101, 0.6133], ["O", 0.8311, 0.1123, 0.9635], ["O", 0.8328, 0.9522, 0.6815], ["N", 0.5107, 0.0011, 0.6144], ["O", 0.2981, 0.6428, 0.9668], ["P", 0.6636, 0.9498, 0.7346], ["O", 0.4689, 0.5417, 0.7948], ["P", 0.6732, 0.8712, 0.6762], ["P", 0.8244, 0.9655, 0.9512], ["O", 0.0022, 0.0743, 0.7771], ["O", 0.8762, 0.6752, 0.6133], ["O", 0.7697, 0.3486, 0.7104]]}, "definitions": "The barrier for holes is the channel's valence edge less the insulator's, and that for electrons is the insulator's conduction edge less the channel's. By our own rule, the glass's valence edge passes over one filled level for every 20 anions, which in oxides usually puts it 0.2 to 0.7 eV under the highest, and with nitrogen can put it further. Its conduction edge passes over up to as many empty levels that are spread over fewer than ten atoms.", "run_times": ["r²SCAN and HSE06 on the channel's crystal (8 atoms): 8 s on 16 vCPUs (Intel Xeon).", "melt, quench and vibrations of the glass with PET-MAD, 6 runs (115 atoms): 1,122 to 2,436 s each on 4 vCPUs (AMD EPYC, Intel Xeon).", "r²SCAN relaxation of the glass in the DFT code, 6 runs (115 atoms): 440 to 986 s each on 16 vCPUs (Intel Xeon).", "levels of the glass in the DFT code, once with HSE06 and twice with dielectric-dependent PBE0, 6 runs (115 atoms): 444 to 763 s each on 16 vCPUs (Intel Xeon).", "melt and quench of the insulator on the channel with PET-MAD, 10 runs (285 atoms): 775 to 1,311 s each on 16 vCPUs (AMD EPYC, Intel Xeon).", "r²SCAN relaxation of the stack in the DFT code, 10 runs (381 atoms): 299 to 1,140 s each on 16 vCPUs (Intel Xeon)."]}